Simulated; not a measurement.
{"formula": "Ba2BiTaO6", "space_group": "C2/m", "property": "point defect", "of": {"defect": "O vacancy", "site": ["O", "8j", 0.0347, 0.2678, 0.3073]}, "method": {"name": "HSE06 supercell at one k-point, with the atoms held where r²SCAN left them after a search in PBEsol, and corrected for its size", "program": "VASP 6.6.1, with our DFT code for the band gap and the permittivities, and pydefect 0.10.1 for the correction", "known_error": "Seven anion vacancies' levels were 0.5 eV from measured ones on average."}, "notes": ["In such a compound of Bi and Ta, HSE06's gap may be too wide as well as too narrow, and the levels' depths err with it.", "The remaining notes are on the crystal's structure and ground state.", "With spin–orbit coupling a gap in r²SCAN is usually too narrow, so it needn't be nearer the real one than the gap without."], "caution": "Some of these results are doubtful; see the notes after them.", "values": {"host_band_gap_eV": 3.53, "stable_charges": [2, 0], "further_charges_may_be_stable": true, "transition_levels": [{"charges": "+2/0", "above_valence_band_eV": 2.13, "below_conduction_band_eV": 1.4}]}, "structure": {"cell": {"a": 10.462, "b": 6.046, "c": 6.11, "beta": 125.29}, "sites": [["Ba", "4i", 0.2488, 0, 0.7442], ["Bi", "2a", 0, 0, 0], ["Ta", "2d", 0, 0.5, 0.5], ["O", "4i", 0.2712, 0, 0.2073], ["O", "8j", 0.0347, 0.2678, 0.3073]], "relaxed_in": "r²SCAN", "starting_structure": "a calculated one from the Materials Project"}, "ground_state": {"method": "r²SCAN", "program": "our DFT code", "energy_above_hull_meV_per_atom": 10, "magnetic_order": "none"}, "notes_on_the_results": {"notes": ["The perfect crystal gains by a distortion that a defect or a carrier set off in another calculation, so it is probably unstable at 0 K, and these numbers are for the undistorted form.", "Charges from +2 to 0 were calculated, in a supercell of 60 atoms whose images lie 10.5 Å apart. There, at one mean-value k-point, away from Γ, VASP relaxed eight defect structures with PBEsol, and then, with r²SCAN, the best at each charge that the defect held. A relaxation stops, often at its first step in the second functional, once it is predicted to gain under 4 meV more in the first or 8 meV in the second, and that gain is counted. One that runs out of steps may have up to 50 meV left. The size correction (after Kumagai and Oba) uses a static permittivity of 86 to 122 by axis. Of two sites it is on the one that is lowest at a charge of +2, by 0.06 eV in PBEsol. Its other charges were started only there, and on another site its levels may differ.", "VASP then ran HSE06 on three of the defect's structures and on the perfect cell, with the atoms held. Those are the states that were stable in r²SCAN or might become so, and the hybrid hasn't tested any other charge. The valence-band top is the perfect cell's highest level, moved by r²SCAN's step from its k-point to the true top, and the gap of 3.5 eV is HSE06's by our DFT code. These values leave out spin–orbit coupling, which narrows the ground state's gap by 0.59 eV.", "As the Fermi level rises through the gap, the defect's charge goes from +2 to 0. (+2/0) lies 2.13 eV above the valence-band top and 1.40 eV below the conduction-band bottom. It takes more than one electron at once (negative U), and there the charge +1 lies 0.22 eV higher. No negative state was found to be stable in the gap.", "Counting from the valence-band top, the study from r²SCAN's energies, in the same gap, has (+2/0) at 2.16 eV.", "At a charge of +2, its nearest Ta (at first 2.00 Å away) moves by under 0.05 Å on average, and its nearest Bi (at first 2.34 Å away) moves about 0.05 Å inwards. At a charge of 0, its nearest Ta (at first 2.00 Å away) moves about 0.05 Å outwards, and its nearest Bi (at first 2.34 Å away) moves about 0.3 Å inwards.", "No run was made at a negative charge, since the search stops where PBEsol shows no level of the defect's own for more electrons, so such a state isn't ruled out.", "The remaining notes are on the crystal's structure and ground state.", "Without spin–orbit coupling, a wide gap in r²SCAN of an oxide of Bi is typically within about 10% of the measured edge of absorption."]}, "run_times": {"this_property": ["Our DFT code, r²SCAN single point (10 atoms, 4×4×4 k-mesh): 7 s on 4 vCPUs (AMD EPYC).", "Our DFT code, HSE06 single point with band energies (10 atoms, 4×4×4 k-mesh, bands at 1 k-point): 62 s on 16 vCPUs (AMD EPYC).", "Our DFT code, r²SCAN single point with band energies (10 atoms, 5×5×5 k-mesh, bands at 4 k-points): 13 s on 4 vCPUs (AMD EPYC).", "Our DFT code, r²SCAN DFPT Γ-point phonons, permittivity and Born charges with their ground state (10 atoms, 105 k-points, further k-points of its own for the field's response): 30 s on 16 vCPUs (AMD EPYC).", "Our DFT code, r²SCAN DFPT Γ-point phonons with their ground state (10 atoms, 7×7×7 k-mesh): 33 s on 16 vCPUs (AMD EPYC).", "pydefect, finite-size charge corrections, 9 runs: 2 to 4 s each on 4 vCPUs, summing to 26 s.", "Its runs, timed or not, include those on the perfect crystal, and the semilocal search for the defect's structures."]}}